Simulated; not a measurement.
{"formula": "LaCuIn", "space_group": "P-62m", "property": "vacancy", "of": {"defect": "Cu vacancy", "site": ["Cu", "2d", "1/3", "2/3", 0.5], "charge": 0}, "method": {"name": "r²SCAN supercell, relaxed in a fixed cell", "program": "dft", "known_error": "In 25 pure metals the vacancy's energy was 0.3 eV from the measured one on average and up to 1.1 eV off; no alloy or metallic compound was checked, and of magnetic compounds only two oxides, whose O vacancies were 0.3 and 0.9 eV too high."}, "notes": ["It is in a supercell of 54 atoms that repeats every 11.4 Å.", "In the compound the chemical potential of Cu is at most its element's, and wherever it is lower, the vacancy costs less by as much.", "An element's sites are numbered in the order in which the structure lists them."], "caution": "Some of these results are doubtful; see the notes after them.", "structure": {"cell": {"a": 7.578, "c": 4.257}, "sites": [["La", "3f", 0.4182, 0, 0], ["Cu", "1a", 0, 0, 0], ["Cu", "2d", "1/3", "2/3", 0.5], ["In", "3g", 0.7598, 0, 0.5]], "relaxed_in": "r²SCAN", "starting_structure": "a calculated one from the Open Quantum Materials Database"}, "values": {"formation_energy_with_its_atom_put_in_its_element_eV": 0.42, "the_same_with_no_atom_moved_eV": 0.48, "element_as": "fcc Cu (space group Fm-3m)", "change_of_net_moment_muB": null}, "ground_state": {"method": "r²SCAN", "program": "dft", "energy_above_hull_meV_per_atom": 2, "magnetic_order": "none"}, "notes_on_the_results": {"notes": ["Of the sites that DFT relaxed, the cheapest is Cu2.", "Relaxing moves the nearest atoms: 3 In by 0.08 Å outwards; 6 La by 0.03 Å inwards.", "A learned potential (PET-OMat) gave DFT its first guesses, and found no other low minimum by pushing the atoms around this vacancy. Also relaxed: Cu1, 0.49 eV higher (its largest move is La's 0.06 Å). That comparison is only on the relaxation's coarser k-points.", "It came out with a moment of 0.7 μB, which isn't settled, since r²SCAN gives false moments to some non-magnetic metals."]}, "run_times": {"this_property": ["The learned potential PET-OMat, relaxations of a supercell with a vacancy (53 atoms, 2 defect positions): 35 s on 16 vCPUs (AMD EPYC).", "r²SCAN relaxation in a fixed cell, 4 runs (3×3×3 k-mesh): from 47 s (53 atoms, 4 steps) to 3.4 min (53 atoms, spin-polarised, 3 steps) on 16 vCPUs (AMD EPYC), summing to 7.8 min.", "r²SCAN single point, 7 runs (53 atoms): from 37 s (3×3×3 k-mesh) to 12 min (5×5×5 k-mesh, spin-polarised) on 16 vCPUs (AMD EPYC), summing to 27 min.", "r²SCAN single point, 2 runs (9 atoms): 17 s (162 k-points) and 59 s (750 k-points) on 4 vCPUs (AMD EPYC).", "Together these used 9.5 vCPU-hours.", "Its runs, timed or not, include those on the perfect crystal, but not any shared ones behind its element's energy."]}}